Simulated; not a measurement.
{"formula": "Cu2RhGe", "space_group": "Fmmm", "property": "relaxed structure and formation energy", "method": {"name": "r²SCAN", "program": "dft", "known_error": "On alloys and other crystals with few anions or none in our tests, it missed measured formation enthalpies by 0.05 eV per atom and volumes by 1.5% on average. Its competing phases and elements may have used any of our builds. Put on one zero, their energies agreed within 0.13 meV per atom in nine of ten, but about one magnetic run in fifty ended in another state."}, "notes": ["A learned potential took the relaxation's first steps, and DFT finished it. No distortion of lower symmetry was looked for, except any that an order of spins or orbitals brings, so the crystal may be unstable against one.", "The hull is built from a list of measured and predicted phases of these elements, in the same method. Most of those were relaxed by a learned potential and then loosely by DFT, which in a few left the potential's cell as it was.", "In our tests the cohesive energies of 22 transition metals missed by 0.4 eV per atom on average, and a compound carries its elements' errors in proportion.", "The states at the Fermi level are averaged over about 0.1 eV.", "A label such as Cu1 counts that element's sites, in the structure's order.", "The formation energy is relative to fcc Cu, fcc Rh and diamond Ge.", "Our list of phases has no other structure of this formula, so none was compared."], "structure": {"cell": {"a": 7.022, "b": 7.384, "c": 7.901}, "sites": [["Cu", "8f", 0.25, 0.25, 0.25], ["Cu", "8i", 0, 0, 0.2304], ["Rh", "8g", 0.2846, 0, 0], ["Ge", "8h", 0, 0.231, 0]], "relaxed_in": "r²SCAN", "before_relaxation": {"source": "a calculated one from the Alexandria database", "space_group": "Fmmm", "cell": {"a": 7.092, "b": 7.518, "c": 7.972}, "sites": [["Cu", "8f", 0.25, 0.25, 0.25], ["Cu", "8i", 0, 0, 0.2293], ["Rh", "8g", 0.285, 0, 0], ["Ge", "8h", 0, 0.2322, 0]]}}, "values": {"formation_energy_eV_per_atom": -0.17, "energy_above_hull_meV_per_atom": 109, "cohesive_energy_eV_per_atom": 4.45, "band_gap_eV": 0.0, "states_at_fermi_level_per_eV_per_atom": 0.52, "unenhanced_sommerfeld_coefficient_mJ_per_K2_per_mol_of_atoms": 1.23, "density_g_per_cm3": 9.81, "volume_Å3_per_atom": 12.8, "magnetic_order": "none", "dimensions_of_bonding": 3, "is_polar": false, "nearest_neighbours_Å": {"Cu–Ge": 2.49, "Rh–Ge": 2.5, "Cu–Cu": 2.55}, "neighbours": {"Cu1": "4 Cu at 2.55 Å, 4 Ge at 2.65 Å and 4 Rh at 2.71 Å [cuboctahedron]", "Cu2": "4 Ge (2 at 2.49 and 2 at 2.91 Å), 4 Cu at 2.55 Å and 4 Rh (2 at 2.61 and 2 at 2.70 Å) [cuboctahedron]", "Rh": "4 Ge (2 at 2.50 and 2 at 2.63 Å), 8 Cu (2 at 2.61, 2 at 2.70 and 4 at 2.71 Å) and 1 Rh at 3.03 Å", "Ge": "8 Cu (2 at 2.49, 4 at 2.65 and 2 at 2.91 Å) and 4 Rh (2 at 2.50 and 2 at 2.63 Å) [cuboctahedron]"}, "shortest_distances_of_other_pairs_Å": {"Ge–Ge": 3.41}, "lowest_mixture_of_other_formulas": [{"formula": "RhGe", "space_group": "Pnma", "share_of_atoms": 0.5, "formation_energy_eV_per_atom": -0.558, "structure_is_from": "the Materials Project"}, {"formula": "Cu", "share_of_atoms": 0.5}], "energy_above_that_mixture_meV_per_atom": 109}, "notes_on_the_results": {"notes": ["No lower state came from starting with parallel or opposed spins."]}, "run_times": {"relaxation_and_ground_state": ["The learned potential PET-MAD, first guess at the structure, which DFT may not use (8 atoms): 17 s on 4 vCPUs (AMD EPYC).", "r²SCAN single point, 9 runs (8 atoms): from 12 s (300 k-points, light settings) to 52 s (10×10×10 k-mesh) on 4 vCPUs (Intel Xeon), summing to 3.8 min.", "r²SCAN single point, 4 runs (16 atoms, 150 k-points, spin-polarised, light settings): 7 to 20 s each on 16 vCPUs, summing to 53 s.", "r²SCAN relaxation, 2 runs (8 atoms, 5 steps): 6 s (432 k-points) and 33 s (10×10×10 k-mesh) on 16 vCPUs.", "r²SCAN single point with band energies (8 atoms, 432 k-points, bands at 366 k-points): 7 s on 16 vCPUs (AMD EPYC).", "Together these used 43 vCPU-minutes."]}}